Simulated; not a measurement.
{"step": "CF2O* → CF2* + O*", "face": "Rh(100)", "about": "Part of a network of reactions for the thermal atomic layer deposition of Rh on itself. The slab was cut from the crystal at rev-vdW-DF2's lattice (a = 3.811 Å), and is 7.6 Å thick, with its lowest 60% of atoms held. In rev-vdW-DF2 its surface energy is 14% above that of the lowest face that was tried, (111). In rev-vdW-DF2's tests of this slab with Cl, CO and an adatom, a finer k-mesh than the energies' moved an energy of adsorption by up to 0.01 eV (0.6%), a wider cell (where the site was the same) by 0.007 eV (0.4%), and more held layers by 0.02 eV (1.1%), where the percentages are of those energies' mean size.", "method": "Plane-wave PAW DFT in our DFT code. rev-vdW-DF2 made the structures and vibrations, from starts that learned potentials proposed, and r²SCAN+rVV10, optB88-vdW and RPBE are single points on those structures. optB88-vdW is close kin to rev-vdW-DF2, so their agreement shows little, and RPBE has no dispersion, so it binds large fragments too weakly. A star marks what is adsorbed. Each fragment is alone in its cell on a clean face, where a film that grows is crowded and rough. Energies are electronic, with no zero-point energy unless they say so. The slab is Rh80, with its lowest 48 atoms held, in a cell of 1.16 nm² by 22.5 Å, with a dipole correction. Its k-mesh is 2×2 shifted for structures and 3×3 for energies, which are extrapolated from a Gaussian smearing of 0.2 eV. Each energy had a search for lower electronic states. rev-vdW-DF2's also tested for a magnet, and the other methods have spin only where it found one. Wavenumbers are with the slab held still, so by the reduced mass the stretch of a bond to one of its atoms is too low, by up to about half where that atom is much the lighter. Reactants and products are each at their lowest found, and apart, from runs that aren't among those timed here. Free molecules and solids were relaxed in rev-vdW-DF2 too, in cells and meshes of their own, and each method has one cutoff for them and the slab. Atoms count as bonded within 1.22 times the sum of their covalent radii plus 0.1 Å, and hollows of different stacking aren't told apart.", "search": "The learned potential PET-MAD began 18 scans and 40 guesses with the bonds half made, and refined the lowest, which it also tried at 24 other places. Another learned potential climbed from 32 copies of the lowest tops. DFT tried 2 of the lowest paths, and a lower one may exist. Moves between sites and conformers are taken to be faster than the step. One calculator jumped between all these structures, which is the likely cause of any warning on its trajectory's energy.", "known_errors": ["Against 15 barriers of small molecules on Ru, Rh, Ir and NiAl, derived from measurements (three are those of functionals that match molecular beams, one of them RPBE), the mean absolute error was 0.41 eV (46% of the mean size) in rev-vdW-DF2, 0.50 (55%) in r²SCAN+rVV10, 0.35 (39%) in optB88-vdW and 0.16 (18%) in RPBE. On average rev-vdW-DF2 put the 7 from the gas 0.56 eV (77%) too low, the 5 splittings on the surface 0.29 eV (31%) too low and the 3 recombinations 0.28 eV (22%) too high. In rev-vdW-DF2, 29 differences between them of over 0.2 eV (0.87 on average) were 58% off, and 86% had the right sign. So rev-vdW-DF2 missed our pass mark (0.2 eV and 25%, with differences under 50% off and 85% right in sign). RPBE met it. Trends between faces are barely tested. No measured case had a halogen, a precursor or a large ligand, or was on Mo or a silicide.", "A random 162 steps were searched again on PET-MAD alone, about three times as hard and from another seed. In rev-vdW-DF2 its top was over 0.1 eV lower (about 14% of a typical barrier) in 24, and that much higher in 11. Only 10 of the lower ones were converged saddles that lead to the products, and those were at most 0.5 eV lower.", "As a test of the program alone, VASP made r²SCAN+rVV10 single points on the same structures for 1099 steps of smaller fragments without spin. Its barriers differed from our DFT code's by a mean 0.004 eV (0.6% of their mean size), and by at most 0.03."], "outcome": "The top is a saddle that was converged on DFT's forces, with a negative curvature along its mode. DFT relaxations from its two sides gave the structures before and after it. Those could stop at 0.05 eV/Å, so either may be a shelf and no true minimum.", "top_above_the_reactants_eV": {"rev-vdW-DF2": 0.89, "r²SCAN+rVV10": 1.01, "optB88-vdW": 0.88, "RPBE": 0.87, "range": "0.14 eV, 15% of their mean size (0.13 eV without RPBE)"}, "top_above_the_free_molecule_eV": {"rev-vdW-DF2": 0.14, "r²SCAN+rVV10": -0.1, "optB88-vdW": 0.09, "RPBE": 1.03, "range": "1.13 eV, 332% of their mean size (0.24 eV without RPBE)", "signs": "differ"}, "reaction_energy_eV": {"rev-vdW-DF2": -0.11, "r²SCAN+rVV10": -0.1, "optB88-vdW": -0.09, "RPBE": -0.09, "range": "0.02 eV, of values near zero (0.02 eV without RPBE)", "signs": "agree"}, "rates": {"about": "By transition-state theory, at kT/h over the highest in free energy of the top and the two sides, with no tunnelling, diffusion or count of equivalent paths. Where two fragments meet, a constant is per site, and is to be multiplied by both coverages. The adsorbate's atoms vibrate harmonically on a rigid slab, with imaginary modes and those under 50 cm⁻¹ raised to that, which understates the entropy of what is loosely bound.", "°C": [200, 300, 400], "forward": {"rev-vdW-DF2_zero_point_change_to_the_top_eV": -0.04, "rev-vdW-DF2_prefactor_over_the_top_at_300_°C_per_s": "1.1e+13", "log10_rate_constant_per_s": {"rev-vdW-DF2": [3.9, 5.5, 6.7], "r²SCAN+rVV10": [2.7, 4.5, 5.8], "optB88-vdW": [4.0, 5.6, 6.8], "RPBE": [4.2, 5.7, 6.9], "range": [1.5, 1.2, 1.1], "range_without_RPBE": [1.3, 1.1, 1.0]}}, "backward": {"rev-vdW-DF2_zero_point_change_to_the_top_eV": 0.02, "rev-vdW-DF2_prefactor_over_the_top_at_300_°C_per_s": "2.4e+12", "log10_rate_constant_per_s": {"rev-vdW-DF2": [1.5, 3.4, 4.7], "r²SCAN+rVV10": [0.5, 2.5, 4.0], "optB88-vdW": [1.8, 3.6, 4.9], "RPBE": [2.0, 3.8, 5.1], "range": [1.5, 1.3, 1.1], "range_without_RPBE": [1.3, 1.1, 0.9]}}, "from_the_gas": {"about": "Of an ideal gas that is trapped at every collision, and then either leaves or takes this step, on 15 sites a nm².", "collisions_per_site_and_s_at_10_Pa": [9900.0, 9000.0, 8300.0], "log10_chance_per_collision": {"rev-vdW-DF2": [-5.7, -5.3, -5.0], "r²SCAN+rVV10": [-3.1, -3.2, -3.2], "optB88-vdW": [-5.1, -4.8, -4.6], "RPBE": [-15.1, -13.1, -11.7], "range": [12.0, 9.9, 8.5], "range_without_RPBE": [2.6, 2.1, 1.8]}}}, "in_rev-vdW-DF2": {"apart": {"CF2O*": "O to 2 Rh; C to 1 Rh", "CF2*": "C to 2 Rh", "O*": "O to 4 Rh"}, "along_the_path": {"before": {"eV_against_the_top_on_the_structures_mesh": -0.87, "parting_O1–C2_Å": 1.35, "bonded": "O to 2 Rh; C to 1 Rh"}, "top": {"eV_against_the_top_on_the_structures_mesh": 0.0, "parting_O1–C2_Å": 2.04, "bonded": "O to 2 Rh; C to 1 Rh"}, "after": {"eV_against_the_top_on_the_structures_mesh": -0.38, "parting_O1–C2_Å": 3.42, "bonded": "O to 2 Rh; C to 1 Rh"}}, "at_the_top": {"bonds_to_the_slab_Å": {"O1–Rh(s)": [1.95, 1.95], "C2–Rh(s)": [1.94]}, "own_bonds_Å": {"C2–F3": 1.32, "C2–F4": 1.34}, "bader_charge_e": -0.76, "bader_charges_e": {"O1": -0.73, "C2": 1.23, "F3": -0.63, "F4": -0.63}, "work_function_eV": {"clean": 5.37, "with_it": 5.49}, "d_band_centre_of_the_bonded_atoms_when_clean_eV": -1.69, "largest_move_of_a_slab_atom_Å": 0.14, "wavenumbers_cm-1": "381i 65 112 161 243 254 314 415 536 633 1048 1105", "structure_Å": "O1 0.00 0.00 1.43; C2 1.83 -0.76 1.91; F3 1.39 -1.63 2.81; F4 2.27 0.30 2.59; Rh(s) -0.31 -1.37 0.08; Rh(s) -0.25 1.42 0.12; Rh(s) 2.44 -1.29 0.13"}}, "notes": ["In RPBE the reactant lies above the free molecule at this structure, so that method's rates here mean little.", "No barrier was sought between the gas and its adsorbed state."], "run_times": ["a search for a fragment's poses with the learned potential PET-MAD (84 atoms): 500 s on 16 vCPUs (AMD EPYC).", "a search for a step's saddles with the learned potential PET-MAD (84 atoms): 715 s on 16 vCPUs (AMD EPYC).", "rev-vdW-DF2 search for a saddle and its ends in our DFT code, with the learned potential PET-MAD choosing the steps (84 atoms): 651 s on 16 vCPUs (AMD EPYC).", "rev-vdW-DF2 relaxation of a slab in our DFT code (80 atoms): 67 s on 16 vCPUs (Intel Xeon).", "rev-vdW-DF2 single point on a slab in our DFT code, with a search for lower electronic states, 3 runs (80 to 84 atoms): 26 to 586 s each on 16 vCPUs (AMD EPYC, Intel Xeon).", "r²SCAN+rVV10 single point on a slab in our DFT code, with a search for lower electronic states, 2 runs (80 to 84 atoms): 158 to 309 s each on 16 vCPUs (AMD EPYC, Intel Xeon).", "optB88-vdW single point on a slab in our DFT code, with a search for lower electronic states, 2 runs (80 to 84 atoms): 53 to 98 s each on 16 vCPUs (AMD EPYC, Intel Xeon).", "RPBE single point on a slab in our DFT code, with a search for lower electronic states, 2 runs (80 to 84 atoms): 41 to 45 s each on 16 vCPUs (AMD EPYC, Intel Xeon).", "searches for saddles and their ends with a learned potential, and not DFT (84 atoms): 28 s on one shared H100.", "rev-vdW-DF2 force constants of an adsorbate by finite differences in our DFT code (84 atoms): 1,309 s on 16 vCPUs (Intel Xeon)."]}